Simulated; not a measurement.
{"series": "dissociative adsorption, as the crystal changes (reaction: GaCl₃(g) → GaCl₂* + Cl*; face: (110); cover of the other sites: H; site: two bonded surface atoms)", "what_changes": "the crystal", "about": "These values are gathered from the members' own records, and the series may have further members that aren't given here. A pair of members is compared in the methods that have both. The methods disagree on it if two put it in opposite orders, each by more than any stated margin, and it's otherwise too close to tell if one is within that margin. Signs are counted likewise. A percentage is null where the mean size is within the margin. Agreement between methods doesn't show that they're right.", "quantities": [{"quantity": "the reaction energy, in eV", "methods_and_checks": [{"for": ["Ge, at two bonded surface atoms (bare Ge and bare Ge)"], "about": "Plane-wave PAW DFT on slabs in the DFT code, with no zero-point terms. A learned potential proposed the structures, r²SCAN+rVV10 converged them, and any other method is a single point on those. This sort of step missed our check against measurements. Against 3 measured activation energies of hydrides' and HCl's sticking on Si(001) and Ge(001), with zero-point terms added and the lowest of our mechanisms for each, r²SCAN+rVV10 was off by 0.33 eV on average (98% of their mean size), and too low in each. On the same structures the error was 0.26 eV (77%) in HSE06-D3(BJ), 0.21 eV (62%) in rev-vdW-DF2, 0.19 eV (57%) in RPBE. An apparent activation energy of sticking is only a rough measure of the saddle's energy from the gas. RPBE has no dispersion term, so can put a state that dispersion binds, as it does a large adsorbed molecule, far too high. The methods' agreement is therefore also counted without it."}, {"for": ["Si, at two bonded surface atoms (bare Si and bare Si)"], "about": "Plane-wave PAW DFT on slabs in the DFT code, with no zero-point terms. A learned potential proposed the structures, r²SCAN+rVV10 converged them, and any other method is a single point on those. This sort of step missed our check against measurements. Against 3 measured activation energies of hydrides' and HCl's sticking on Si(001) and Ge(001), with zero-point terms added and the lowest of our mechanisms for each, r²SCAN+rVV10 was off by 0.33 eV on average (98% of their mean size), and too low in each. On the same structures the error was 0.26 eV (77%) in HSE06-D3(BJ), 0.21 eV (62%) in rev-vdW-DF2, 0.19 eV (57%) in RPBE. An apparent activation energy of sticking is only a rough measure of the saddle's energy from the gas. RPBE has no dispersion term, so can put a state that dispersion binds, as it does a large adsorbed molecule, far too high. The methods' agreement is therefore also counted without it. A value “on a cluster” is a hybrid's on the slab, corrected to the named method on a cluster that is cut from it, and so isn't independent of that hybrid's."}], "members": [{"member": "Ge, at two bonded surface atoms (bare Ge and bare Ge)", "note": "Its own record lists a doubt.", "r²SCAN+rVV10": -2.06, "HSE06-D3(BJ)": -2.27, "rev-vdW-DF2": -1.72, "RPBE": -0.94}, {"member": "Si, at two bonded surface atoms (bare Si and bare Si)", "r²SCAN+rVV10": -2.85, "CCSD(T) on a cluster": -2.91, "HSE06-D3(BJ)": -3.01, "rev-vdW-DF2": -2.67, "RPBE": -1.83, "ωB97M-V on a cluster": -2.96}], "agreement": {"margin": 0.03, "all methods but RPBE and CCSD(T) on a cluster and ωB97M-V on a cluster": {"on_each_member's_sign": {"agree": 2, "disagree": 0}, "on_each_pair's_order": {"agree": 1, "disagree": 0}}, "all methods": {"on_each_member's_sign": {"agree": 2, "disagree": 0}, "on_each_pair's_order": {"agree": 1, "disagree": 0}}, "HSE06-D3(BJ) against r²SCAN+rVV10": {"on_each_member's_sign": {"agree": 2, "disagree": 0}, "on_each_pair's_order": {"agree": 1, "disagree": 0}, "mean_difference": -0.185, "mean_absolute_difference_as_percent_of_the_mean_size": 7.5, "mean_absolute_difference_in_changes_between_members_as_percent_of_their_mean_size": 6.3}, "rev-vdW-DF2 against r²SCAN+rVV10": {"on_each_member's_sign": {"agree": 2, "disagree": 0}, "on_each_pair's_order": {"agree": 1, "disagree": 0}, "mean_difference": 0.26, "mean_absolute_difference_as_percent_of_the_mean_size": 10.6, "mean_absolute_difference_in_changes_between_members_as_percent_of_their_mean_size": 20.3}, "RPBE against r²SCAN+rVV10": {"on_each_member's_sign": {"agree": 2, "disagree": 0}, "on_each_pair's_order": {"agree": 1, "disagree": 0}, "mean_difference": 1.07, "mean_absolute_difference_as_percent_of_the_mean_size": 43.6, "mean_absolute_difference_in_changes_between_members_as_percent_of_their_mean_size": 12.7}}}]}